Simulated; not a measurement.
{"formula": "Ba2Ag3ZnSb4", "space_group": "P-4m2", "property": "electric field gradients and quadrupole couplings", "method": {"name": "r²SCAN+rVV10", "program": "dft", "known_error": "In our tests on 74 crystals, 83 quadrupole couplings of various elements lay typically 10% from the measured ones, and within 25% four times in five, though small ones can be far off."}, "notes": ["The gradients are for atoms at rest. Vzz is the tensor's principal value of largest size. A coupling is the size of eQVzz/h, for the isotope's tabulated quadrupole moment Q (Stone, IAEA, INDC(NDS)-0833, 2021). A site's number counts its element's sites in the structure's order.", "Spin–orbit coupling is left out, which can move the gradients at and beside Sb. In our tests it moved some heavy elements' by next to nothing, and Bi's in Bi₂Se₃ by over half."], "caution": "Some of these results are doubtful; see the notes after them.", "values": {"sites": {"Ba": {"Vzz_1e21_V_per_m2": 2.68, "asymmetry": 0.57, "isotope": "137Ba", "quadrupole_coupling_size_MHz": 15.3, "highest_NQR_line_MHz": 8.05}, "Ag1": {"Vzz_1e21_V_per_m2": -1.72, "asymmetry": 0.0}, "Ag2": {"Vzz_1e21_V_per_m2": -4.32, "asymmetry": 0.2}, "Zn": {"Vzz_1e21_V_per_m2": -0.75, "asymmetry": 0.0, "isotope": "67Zn", "quadrupole_coupling_size_MHz": 2.22, "highest_NQR_line_MHz": 0.666}, "Sb1": {"Vzz_1e21_V_per_m2": -27.5, "asymmetry": 0.0, "Vzz_axis": "along c", "isotope": "121Sb", "quadrupole_coupling_size_MHz": 361, "highest_NQR_line_MHz": 108}, "Sb2": {"Vzz_1e21_V_per_m2": -29.4, "asymmetry": 0.0, "Vzz_axis": "along c", "isotope": "121Sb", "quadrupole_coupling_size_MHz": 386, "highest_NQR_line_MHz": 116}, "Sb3": {"Vzz_1e21_V_per_m2": -9.51, "asymmetry": 0.61, "Vzz_axis": "at right angles to c", "isotope": "121Sb", "quadrupole_coupling_size_MHz": 125, "highest_NQR_line_MHz": 35.2}}}, "structure": {"cell": {"a": 4.832, "c": 11.423}, "sites": [["Ba", "2g", 0, 0.5, 0.2464], ["Ag", "1a", 0, 0, 0], ["Ag", "2g", 0, 0.5, 0.6327], ["Zn", "1b", 0.5, 0.5, 0], ["Sb", "1c", 0.5, 0.5, 0.5], ["Sb", "1d", 0, 0, 0.5], ["Sb", "2g", 0, 0.5, 0.8713]], "relaxed_in": "r²SCAN+rVV10", "starting_structure": "a calculated one from the Alexandria database"}, "ground_state": {"method": "r²SCAN+rVV10", "program": "dft", "energy_above_hull_meV_per_atom": 19, "magnetic_order": "none"}, "notes_on_the_results": {"notes": ["By Löwdin's projections, Sb1's p orbital along the axis of Vzz holds 1.39 electrons, and the two across it 1.11 each on average; Sb2's p orbital along the axis of Vzz holds 1.41 electrons, and the two across it 1.10 each on average; Sb3's p orbital along the axis of Vzz holds 1.42 electrons, and the two across it 1.37 each on average. These counts move charge from anions to cations, so they compare only between sites with like neighbours, and to about 0.03 electron. In our tests such counts followed large changes of a gradient, but not always those of about 10%.", "At Ba, Ag1, Ag2 and Zn, a coarser mesh of k-points may change the gradient by up to a quarter, or by 0.04 × 10²¹ V/m² where it is small."]}, "run_times": {"this_property": ["r²SCAN+rVV10 single point with electric field gradients, 2 runs (10 atoms): 20 s (726 k-points) and 30 s (1,440 k-points) on 16 vCPUs (AMD EPYC).", "r²SCAN+rVV10 single point (10 atoms, 300 k-points): 51 s on 4 vCPUs (AMD EPYC).", "Together these used 17 vCPU-minutes."]}}